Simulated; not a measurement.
{"material": "amorphous Ti₅₅Hf₂₇Al₁₈ oxide", "nominal_atomic_percent": {"Al": 6.19, "Hf": 9.28, "O": 65.64, "Ti": 18.9}, "how_its_cells_were_made": "The learned potential PET-MAD-S 1.6 cooled 6 melts of about 98 atoms (starting temperature 3700 to 4300 K) at 82 to 95 K/ps, with its pressure corrected to DFT's, to 45% of their starting temperature, and then to 300 K in a few ps. VASP, in r²SCAN+rVV10 without spin, then relaxed each glass's atoms and volume at 0 K. Springs kept the hot anions from pairing. So fast a quench leaves more disorder than a real glass has, and the composition may really crystallise or unmix.", "cell": "Number 5 of 6. One cell's values scatter about the glass's.", "atoms_in_the_cell": {"Al": 6, "Hf": 9, "O": 63, "Ti": 18}, "structure": {"method": "A learned potential's quench, last relaxed in r²SCAN+rVV10 by our DFT code.", "cubic_cell_side_angstrom": 10.291, "positions_angstrom": {"Al": [[8.46, 1.17, 1.41], [5.53, 7.07, 1.64], [6.27, 4.64, 3.33], [6.48, 5.63, 8.08], [8.81, 3.42, 3.05], [2.28, 9.5, 5.48]], "Hf": [[8.27, 8.11, 1.86], [4.82, 0.51, 6.23], [9.88, 8.72, 4.97], [1.91, 0.02, 8.35], [6.61, 3.45, 6.01], [8.47, 5.5, 0.21], [2.97, 4.61, 2.26], [8.95, 8.42, 8.91], [9.12, 6.15, 6.78]], "O": [[6.94, 6.7, 0.75], [6.72, 4.55, 9.58], [3.11, 2.67, 2.97], [7.37, 9.21, 0.15], [7.01, 1.67, 10.29], [7.98, 6.56, 8.59], [2.17, 3.79, 8.5], [2.81, 8.7, 9.13], [9.35, 9.92, 1.55], [1.99, 1.34, 9.88], [5.15, 4.1, 1.99], [8.1, 2.07, 7.38], [4.39, 0.7, 1.02], [9.65, 2.15, 0.45], [9.74, 6.56, 4.91], [5.59, 2.13, 7.35], [1.62, 6.24, 2.32], [1.0, 10.09, 4.08], [5.29, 4.41, 4.81], [5.38, 7.04, 8.12], [3.95, 6.43, 1.94], [6.3, 1.63, 4.98], [5.47, 10.11, 8.24], [7.72, 4.68, 7.06], [10.19, 4.63, 9.64], [6.36, 6.37, 3.19], [8.77, 1.69, 3.13], [8.85, 6.03, 2.22], [2.02, 3.54, 0.84], [4.72, 8.26, 0.25], [0.24, 6.94, 8.21], [1.6, 0.97, 2.08], [9.37, 7.39, 0.28], [1.76, 7.89, 4.96], [1.25, 8.73, 0.57], [3.3, 0.57, 4.85], [3.13, 3.6, 6.2], [0.93, 2.36, 5.12], [3.2, 1.46, 7.53], [2.77, 8.63, 2.5], [2.45, 6.21, 10.0], [5.97, 8.61, 2.41], [2.79, 5.29, 4.23], [4.51, 2.99, 9.84], [5.15, 4.56, 7.34], [6.9, 0.55, 2.3], [2.81, 6.09, 7.15], [7.96, 10.08, 8.05], [7.66, 3.97, 4.26], [8.01, 8.75, 3.93], [10.19, 8.06, 2.94], [9.12, 8.25, 6.78], [0.41, 2.04, 7.9], [8.88, 0.31, 5.44], [10.25, 9.97, 8.78], [4.4, 7.16, 4.86], [7.09, 6.83, 5.88], [3.52, 9.25, 6.81], [6.01, 9.52, 5.21], [0.94, 10.01, 6.54], [0.1, 4.15, 3.15], [0.35, 4.73, 6.78], [7.72, 3.82, 1.6]], "Ti": [[1.31, 3.24, 6.67], [1.56, 5.74, 8.49], [2.95, 1.79, 1.07], [6.89, 1.18, 8.48], [5.86, 9.85, 1.06], [9.44, 0.7, 7.22], [7.43, 0.42, 4.18], [2.92, 7.22, 3.69], [0.64, 2.94, 9.83], [4.55, 8.5, 8.47], [3.9, 3.13, 8.04], [2.79, 7.76, 0.64], [6.1, 3.37, 0.49], [0.03, 5.96, 3.23], [6.3, 7.68, 4.63], [0.82, 9.5, 2.12], [3.84, 5.34, 5.83], [1.96, 1.53, 3.9]]}}, "density": {"method": "The volume that VASP's r²SCAN+rVV10 gave after the learned potential's quench.", "known_error": "It was 4% from the measured density (root mean square) in 45 oxide glasses and dense films.", "g_per_cm3": 5.54}, "thermal_conductivity": {"method": "Calculated by the harmonic theory of Allen and Feldman, in r²SCAN+rVV10 without spin, by our plane-wave PAW DFT code. That relaxed the cell's atoms again at its volume, to 0.003 eV/Å, and found its force constants by perturbation theory, at 500 eV and Γ. They were interpolated to 4×4×4 wavevectors, with the long-ranged forces of the Born charges. A mode's diffusivity sums its couplings to the others by the heat flux, and we gave that sum's delta function a Gaussian's standard deviation of 1.3 meV, which is four spacings of the lower half of the modes. The modes have Bose–Einstein statistics, and the structure is frozen at every temperature. Anharmonicity, the long free paths of sound waves, any electrons' heat and a film's interfaces are left out.", "known_error": "It usually reads low, and it failed its check on films. For about 55 bulk oxide glasses at room temperature, it gave a median 0.8 of the measured value, and 0.65 to 1.1 for eight in ten. About a quarter of those were measured as diffusivities, which we multiplied by our own heat capacities. For 19 oxide and nitride films the median was 0.8 too, but that range was 0.5 to 1.6, and it predicted the changes between one laboratory's films no better than assuming none. In–Zn and In–Ga–Zn oxides read 0.45 to 0.75, and no oxide of Hf or Zr could be checked. Other temperatures are nearly unchecked, and the cold values can be much lower still, as Si₃N₄'s was at 100 K.", "at_300_k_w_per_m_k": 1.02, "along_x_y_and_z_at_300_k_w_per_m_k": [1.02, 0.997, 1.03], "by_temperature_w_per_m_k": {"100 K": 0.424, "150 K": 0.639, "200 K": 0.804, "250 K": 0.926, "300 K": 1.02, "400 K": 1.13, "500 K": 1.2, "600 K": 1.24}}, "dielectric_response": {"method": "Perturbation theory in r²SCAN+rVV10 by our DFT code, on a shifted 2×2×2 mesh, with the ions' part from the harmonic modes at Γ. One soft mode can dominate that part in a cell.", "known_error": "These weren't themselves checked against measurements. In 356 oxide cells both constants were a median 2% above those of a method in VASP, whose static constant erred by about 25% against measured oxides. That one was 1.6 to 1.8 times too high for five of nine films with much La or Zr, and only 0.4 to 0.6 of the four highest measured constants, those of Nb₂O₅, SrTa₂O₆, LaLuO₃ and a bismuth borate.", "electronic_dielectric_constant": 4.8, "static_dielectric_constant": 27.4, "mean_born_charges_e": {"Al": 3.24, "Hf": 5.27, "O": -2.46, "Ti": 4.91}}, "run_times": ["r²SCAN+rVV10 relaxation, perturbation theory with a field and Allen–Feldman sums in our DFT code (96 atoms): 583 s on 16 vCPUs (AMD EPYC)."]}